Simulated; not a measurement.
{"material": "amorphous SiO₂/largely crystalline HfO₂ with an oxide layer of 75% Y and 25% B", "family": "dipole layers between amorphous silica and largely crystalline hafnia", "design": {"dopant": "Y", "codopant": "B", "share": 25}, "added_cations_1e14_per_cm2": {"B": 1.81, "Y": 5.44}, "method": "Learned potentials made this structure. NEP89 quenched the two films, and PET-MAD relaxed them, and then, with every mass set to 25 u, melted the middle of the stack at 5000 K, held it at 3200 K for 4.5 ps, cooled it to 1400 K in 9 ps and then to 100 K, and relaxed it. r²SCAN at 500 eV (PAW, Γ point, dipole correction) then relaxed it for up to 12 steps, towards 0.12 eV/Å. Atoms tagged 0 stayed where the potentials put them, and those tagged 2 moved as one body. The undoped stacks' and crystalline oxides' values were calculated beforehand in the DFT code, with the same PAW files. A threshold shift is the vacuum step of a blank, which is the same stack with a layer of HfO₂, less this stack's.", "check_against_measurements": "This method missed its check: for six elements, differences between mean shifts were 0.32 V off, where 0.25 was allowed and predicting no change gives 0.44. That supports a large change's direction, and not its size. The other quantities are unchecked. No measured shift was compared for B. Measured with Y alone, in other stacks: −0.14 V for 0.1 nm of its oxide, and −0.22 V for 0.7 nm (Zheng et al., IEEE Transactions on Electron Devices, 2022).", "limits": "There is no silicon channel, gate metal or fixed charge, and the layer was put at the interface by hand. The potentials have no explicit long-range electrostatics. PET-MAD's energies favour large dipoles more than r²SCAN's do, so it probably exaggerates differences between layers. The slab's free faces can set its gap. The melt's height is fixed by an assumed volume for each oxide, which the added thickness mostly repeats.", "note": "This is one small glass. Its step scatters from glass to glass by 0.6 to 1.2 V, depending on the layer, so only the mean of many is a prediction. A state's shares are as the DFT code divides it among the atoms, and another division would give other shares.", "zero_of_the_shifts": "The blank only adds HfO₂ to HfO₂, which should shift nothing, yet its vacuum step lies 0.26 ± 0.05 V from that of the stack with no layer, for an unknown cause. So the zero of these shifts is unsure by about that much, and those from the blank were mostly more negative than the measured ones.", "threshold_shift_of_all_cells_V": {"mean": -0.289, "standard_error": 0.069, "cells": 127, "mean_from_the_stack_with_no_layer": -0.021}, "r2SCAN": {"vacuum_step_hafnia_less_silica_eV": -0.717, "slab_gap_eV": 4.396, "highest_filled_state_shares": {"O": 0.95, "Si": 0.0, "Hf": 0.04, "Y": 0.0, "B": 0.0}, "lowest_empty_state_shares": {"O": 0.43, "Si": 0.01, "Hf": 0.53, "Y": 0.03, "B": 0.0}, "threshold_shift_V": -0.652, "largest_force_left_eV_per_angstrom": 0.095, "dopants": {"B": {"effective_coordination_number": 2.95, "oxygen_bond_angstrom": 1.37, "share_of_its_oxygens_on_Si": 0.5, "share_of_its_oxygens_on_Hf": 0.17}, "Y": {"effective_coordination_number": 5.13, "oxygen_bond_angstrom": 2.273, "share_of_its_oxygens_on_Si": 0.3, "share_of_its_oxygens_on_Hf": 0.61}}, "Si_O_Si_bridges": 43, "oxygens_on_one_Si": 10, "O_O_bonds": 0}, "structure_from_the_learned_potentials": {"cell_angstrom": [10.5, 10.5, 29.0], "elements": "O O Si O O O O Si Si O O Si O O O Si O O Si Si Si O O Si O O O Si O O Si Si O O O O O Si Si O O O Si Si O O Si O O Si O O O O O O O O O Si O Si Si O O O O Si Si O O Si Hf O O O Hf Hf O O O Hf O Hf O Hf Hf O O Hf Hf O O O O Hf O O O O Hf Hf O Hf Hf O O O O O O O O O Hf Hf Hf Hf O O O O O Hf O O Hf O O O O Hf O O O Hf Hf O O O Hf O O O Y O Y Y O O O O O B Y O B O O Y Y O O O", "tags": "10001011101011000110110111110011001110110101000100010101111001010000100011221212111121222222212221121212211211221112122212211111111212221122122111111111111111111111", "positions_angstrom": [[9.667, 2.33, 10.769], [0.514, 7.755, 7.988], [7.578, 5.099, 6.026], [5.448, 2.96, 7.38], [9.405, 10.301, 13.159], [6.96, 9.418, 5.809], [9.533, 7.703, 11.97], [8.697, 3.348, 11.613], [2.735, 0.483, 9.485], [1.35, 4.02, 5.442], [1.127, 8.875, 12.935], [0.034, 3.964, 6.426], [1.542, 1.448, 10.015], [4.057, 7.809, 10.946], [3.249, 5.728, 5.672], [6.077, 6.374, 8.28], [7.47, 6.648, 5.452], [9.9, 6.228, 9.779], [9.499, 0.789, 10.213], [3.808, 7.034, 6.436], [5.741, 3.088, 10.862], [7.297, 3.555, 10.819], [5.039, 7.69, 5.607], [8.697, 1.12, 13.846], [1.744, 3.725, 10.563], [7.978, 0.342, 10.552], [5.726, 1.484, 10.559], [4.934, 6.461, 11.16], [6.71, 7.757, 7.713], [0.316, 5.029, 7.618], [6.561, 0.306, 9.79], [1.647, 7.909, 14.162], [4.504, 6.445, 7.81], [2.979, 3.756, 7.513], [8.58, 2.53, 13.026], [3.426, 10.386, 10.828], [9.243, 4.862, 11.918], [4.164, 3.02, 8.337], [10.0, 6.224, 11.402], [8.95, 9.388, 15.917], [4.05, 3.232, 5.189], [1.993, 6.03, 9.365], [5.555, 2.891, 5.774], [10.201, 9.205, 12.216], [9.461, 0.794, 8.62], [3.743, 1.508, 8.746], [9.966, 0.881, 7.09], [5.835, 9.46, 10.295], [0.534, 10.145, 6.778], [2.902, 4.169, 5.922], [2.411, 9.718, 8.517], [5.959, 6.235, 9.897], [6.595, 4.036, 5.262], [5.153, 3.276, 12.349], [0.008, 2.388, 6.814], [4.744, 9.616, 12.846], [5.662, 6.347, 12.568], [3.641, 5.402, 11.395], [10.384, 10.052, 10.838], [0.559, 6.25, 8.628], [9.084, 4.483, 5.86], [4.546, 9.295, 11.268], [1.488, 8.949, 7.432], [4.768, 3.709, 9.693], [8.576, 0.774, 6.28], [6.12, 1.372, 5.599], [6.996, 5.216, 7.561], [7.029, 0.372, 6.535], [2.145, 5.267, 10.791], [2.605, 8.134, 6.546], [6.599, 0.377, 8.159], [6.583, 7.89, 6.088], [9.266, 0.385, 19.616], [2.846, 1.997, 20.219], [6.414, 5.495, 23.803], [1.495, 0.247, 21.997], [4.29, 3.866, 19.68], [2.606, 8.994, 22.279], [9.194, 5.72, 15.601], [9.272, 3.745, 21.798], [3.939, 3.066, 14.8], [1.582, 1.892, 18.637], [3.992, 0.354, 15.116], [9.538, 3.85, 19.68], [3.972, 1.997, 23.767], [4.196, 7.484, 19.742], [0.02, 0.244, 23.384], [4.025, 0.248, 21.803], [9.221, 1.997, 23.758], [2.609, 1.997, 22.288], [7.856, 5.494, 22.275], [9.219, 5.5, 23.754], [6.416, 8.99, 23.803], [6.405, 8.691, 15.993], [1.163, 1.995, 23.811], [5.271, 0.241, 23.388], [4.023, 3.744, 21.804], [8.506, 9.006, 20.069], [3.754, 6.835, 17.84], [6.742, 3.742, 21.996], [5.588, 5.876, 17.489], [5.269, 7.242, 23.381], [0.042, 2.018, 20.008], [5.27, 3.743, 23.389], [7.858, 1.994, 22.281], [0.555, 3.644, 18.2], [2.805, 5.419, 20.119], [1.492, 3.745, 21.998], [8.068, 5.345, 20.175], [3.23, 0.627, 18.037], [9.27, 7.244, 21.792], [6.742, 0.243, 21.994], [8.019, 0.599, 17.962], [5.339, 9.062, 19.391], [3.78, 1.872, 16.367], [0.017, 3.745, 23.386], [6.88, 2.331, 18.372], [2.606, 5.496, 22.281], [1.162, 5.497, 23.805], [9.274, 0.248, 21.796], [2.029, 8.91, 15.393], [4.02, 7.242, 21.797], [6.415, 1.991, 23.807], [4.208, 0.178, 19.714], [5.349, 1.992, 19.671], [5.286, 5.715, 19.634], [7.187, 10.477, 16.164], [5.808, 1.388, 16.874], [3.119, 3.513, 18.048], [7.345, 6.814, 17.913], [1.541, 1.845, 16.449], [0.017, 7.244, 23.378], [8.033, 2.062, 20.118], [1.489, 7.245, 21.986], [3.972, 8.993, 23.753], [7.856, 8.994, 22.273], [8.421, 7.5, 16.369], [7.2, 0.714, 14.314], [6.74, 7.244, 21.986], [1.164, 8.992, 23.803], [8.933, 7.049, 19.526], [9.221, 8.995, 23.749], [3.97, 5.497, 23.759], [5.301, 6.042, 15.547], [1.765, 5.515, 18.178], [8.53, 3.478, 17.882], [4.116, 1.443, 13.13], [4.418, 8.636, 14.852], [2.291, 2.091, 12.222], [0.292, 7.086, 14.592], [10.484, 5.727, 19.516], [2.876, 9.032, 20.174], [9.797, 7.585, 17.732], [1.845, 2.421, 11.008], [0.492, 10.344, 16.176], [9.556, 1.484, 15.204], [0.038, 5.991, 15.368], [3.007, 7.064, 13.934], [5.704, 3.94, 17.893], [10.107, 3.4, 16.276], [4.384, 5.079, 13.806], [1.076, 5.987, 11.807], [0.972, 5.194, 15.945], [0.329, 0.176, 18.311]]}, "structure_after_r2SCAN": {"cell_angstrom": [10.5, 10.5, 29.0], "elements": "O O Si O O O O Si Si O O Si O O O Si O O Si Si Si O O Si O O O Si O O Si Si O O O O O Si Si O O O Si Si O O Si O O Si O O O O O O O O O Si O Si Si O O O O Si Si O O Si Hf O O O Hf Hf O O O Hf O Hf O Hf Hf O O Hf Hf O O O O Hf O O O O Hf Hf O Hf Hf O O O O O O O O O Hf Hf Hf Hf O O O O O Hf O O Hf O O O O Hf O O O Hf Hf O O O Hf O O O Y O Y Y O O O O O B Y O B O O Y Y O O O", "tags": "10001011101011000110110111110011001110110101000100010101111001010000100011221212111121222222212221121212211211221112122212211111111212221122122111111111111111111111", "positions_angstrom": [[9.663, 2.26, 10.806], [0.514, 7.755, 7.988], [7.578, 5.099, 6.026], [5.448, 2.96, 7.38], [9.286, 10.225, 13.057], [6.96, 9.418, 5.809], [9.41, 7.638, 11.871], [8.667, 3.284, 11.601], [2.724, 0.486, 9.47], [1.35, 4.02, 5.442], [0.989, 8.738, 12.912], [0.034, 3.964, 6.426], [1.506, 1.435, 9.958], [4.001, 7.751, 10.84], [3.249, 5.728, 5.672], [6.077, 6.374, 8.28], [7.47, 6.648, 5.452], [9.872, 6.173, 9.741], [9.494, 0.74, 10.207], [3.808, 7.034, 6.436], [5.739, 3.034, 10.849], [7.297, 3.482, 10.764], [5.039, 7.69, 5.607], [8.406, 0.966, 13.684], [1.651, 3.73, 10.468], [7.966, 0.295, 10.539], [5.707, 1.429, 10.557], [4.883, 6.414, 11.122], [6.71, 7.757, 7.713], [0.316, 5.029, 7.618], [6.546, 0.259, 9.782], [1.45, 7.658, 14.087], [4.504, 6.445, 7.81], [2.979, 3.756, 7.513], [8.494, 2.466, 13.02], [3.406, 10.368, 10.806], [9.21, 4.793, 11.901], [4.164, 3.02, 8.337], [9.936, 6.162, 11.363], [8.675, 9.063, 15.666], [4.05, 3.232, 5.189], [1.991, 6.056, 9.351], [5.555, 2.891, 5.774], [10.103, 9.115, 12.15], [9.461, 0.794, 8.62], [3.743, 1.508, 8.746], [9.966, 0.881, 7.09], [5.799, 9.413, 10.237], [0.534, 10.145, 6.778], [2.902, 4.169, 5.922], [2.411, 9.718, 8.517], [5.95, 6.2, 9.886], [6.595, 4.036, 5.262], [5.168, 3.22, 12.332], [0.008, 2.388, 6.814], [4.683, 9.491, 12.774], [5.582, 6.302, 12.535], [3.594, 5.344, 11.337], [10.371, 9.984, 10.796], [0.559, 6.25, 8.628], [9.084, 4.483, 5.86], [4.502, 9.225, 11.202], [1.488, 8.949, 7.432], [4.769, 3.682, 9.696], [8.576, 0.774, 6.28], [6.12, 1.372, 5.599], [6.996, 5.216, 7.561], [7.029, 0.372, 6.535], [2.094, 5.25, 10.754], [2.605, 8.134, 6.546], [6.599, 0.377, 8.159], [6.583, 7.89, 6.088], [8.905, 0.102, 19.397], [2.447, 1.731, 19.979], [6.01, 5.215, 23.565], [1.091, -0.033, 21.759], [3.889, 3.561, 19.459], [2.202, 8.714, 22.041], [8.867, 5.497, 15.313], [8.868, 3.465, 21.56], [3.788, 2.918, 14.688], [1.184, 1.627, 18.398], [3.569, 0.207, 14.884], [9.135, 3.58, 19.449], [3.568, 1.717, 23.529], [3.76, 7.18, 19.506], [-0.384, -0.037, 23.146], [3.621, -0.032, 21.565], [8.816, 1.716, 23.52], [2.205, 1.716, 22.05], [7.452, 5.214, 22.037], [8.815, 5.219, 23.516], [6.012, 8.71, 23.565], [6.118, 8.577, 15.79], [0.759, 1.715, 23.573], [4.867, -0.039, 23.15], [3.618, 3.464, 21.566], [8.141, 8.73, 19.826], [3.42, 6.494, 17.589], [6.337, 3.462, 21.758], [5.284, 5.582, 17.37], [4.865, 6.962, 23.143], [-0.343, 1.751, 19.772], [4.866, 3.463, 23.151], [7.454, 1.714, 22.043], [0.142, 3.371, 17.96], [2.408, 5.134, 19.872], [1.088, 3.465, 21.76], [7.681, 5.071, 19.928], [2.858, 0.362, 17.791], [8.866, 6.963, 21.554], [6.338, -0.037, 21.756], [7.685, 0.32, 17.748], [4.909, 8.754, 19.138], [3.435, 1.689, 16.188], [-0.387, 3.464, 23.148], [6.495, 2.022, 18.153], [2.202, 5.216, 22.043], [0.758, 5.217, 23.567], [8.87, -0.032, 21.558], [1.762, 8.609, 15.367], [3.616, 6.962, 21.559], [6.011, 1.711, 23.569], [3.799, -0.127, 19.478], [4.953, 1.664, 19.431], [4.891, 5.428, 19.471], [7.013, 10.31, 15.884], [5.512, 1.128, 16.577], [2.715, 3.216, 17.812], [6.99, 6.604, 17.75], [1.154, 1.595, 16.197], [-0.387, 6.964, 23.14], [7.647, 1.774, 19.886], [1.085, 6.965, 21.748], [3.568, 8.712, 23.516], [7.452, 8.713, 22.035], [8.026, 7.226, 16.138], [6.876, 0.539, 13.96], [6.336, 6.964, 21.748], [0.76, 8.711, 23.565], [8.563, 6.775, 19.286], [8.817, 8.715, 23.511], [3.566, 5.217, 23.521], [5.3, 5.775, 15.422], [1.369, 5.224, 17.937], [8.108, 3.225, 17.645], [4.087, 1.326, 13.03], [4.154, 8.557, 14.738], [2.318, 2.141, 12.114], [0.082, 6.804, 14.361], [10.104, 5.432, 19.297], [2.454, 8.742, 19.926], [9.437, 7.248, 17.474], [1.814, 2.436, 10.926], [0.197, 10.057, 15.991], [9.001, 1.171, 15.207], [-0.272, 5.729, 15.129], [2.85, 6.879, 13.855], [5.29, 3.63, 17.729], [9.687, 3.161, 16.054], [4.306, 4.927, 13.716], [1.014, 5.953, 11.766], [0.618, 4.896, 15.72], [-0.022, -0.113, 18.099]]}, "run_times": ["melt and quench of 2 cells with the learned potential PET-MAD, 64 runs (164 atoms): 1,966 to 5,581 s each on 4 vCPUs (AMD EPYC, Intel Xeon).", "r²SCAN relaxation, 127 runs (164 atoms): 121 to 955 s each on 16 vCPUs (AMD EPYC, Intel Xeon).", "HSE06 single point, 4 runs (164 atoms): 541 to 671 s each on 16 vCPUs (AMD EPYC)."]}